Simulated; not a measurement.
{"property": "binding energies and charge levels of a defect pair", "host": "silicon", "formula": "Si", "space_group": "Fd-3m", "defect": "Al on a site of Si next to an interstitial Cr", "symbol": "Al_Si–Cr_i", "method": "The defects' values and the gaps are calculated by DFT, and not measured. The main ones are the hybrid HSE06's, with r²SCAN's beside them where those were obtained. The program is the DFT code (and for some runs version 0.2.0), a plane-wave PAW code, at 420 eV, with one mean-value k-point in each supercell. In every functional the cell is held at r²SCAN's lattice, and the host's sites and the distances between them are r²SCAN's. At each charge r²SCAN relaxed many starts in the small cell (sites, bonds made or broken, spins and random moves), and the best of those in the main cell. HSE06 then relaxed the best few at the charges that might be stable, with further starts where a carrier might settle on one atom. In the main cell the lowest states' energies add r²SCAN's change from that k-point to a 2×2×2 mesh. Charged cells have Kumagai and Oba's correction (Phys. Rev. B 89, 195205), by our own code, with the static permittivity. Band edges are the perfect crystal's in the same functional, a hybrid's from a coarse mesh plus r²SCAN's change to a fine one, and they aren't shifted to the measured gap. As a check of the size, r²SCAN's lowest structures were relaxed again in the large cell. There is no spin–orbit coupling, dispersion term or vibrational energy. Each run's spin is collinear and fixed. Open shells with no net spin were tried only on dangling bonds in a covalent crystal, or where some moments had turned over by themselves. Holes on separate anions were mostly tried only with parallel spins, so their net spin is undecided.", "known_error": "Against 60 measured levels of pairs, most of them in Si and none a deep one in an oxide, this method's HSE06 missed by 0.09 eV on average and by at most 0.42, so close levels or spins may be in the wrong order, and 14 of the 60 came out metastable or at or beyond a band's edge. Against 18 measured binding energies HSE06 missed by 0.21 eV on average and by at most 0.74, nearly always binding too strongly. Other functionals' values weren't checked against measurements. Levels in wide-gap oxides and nitrides are probably less sure, since they move with the share of exact exchange. The large cell moved about 95% of r²SCAN's levels and bindings by 0.09 eV or less, though it tends to move a layered host's further. Searching 61 defects again, with three times the random moves, found a lower state in HSE06 for 5 of them, by 0.2 to 0.5 eV, and at 7 of 183 stable charges.", "definitions": "The two parts are nearest neighbours of their kinds of site, and an interstitial lies beside its partner or on an atom beside it. A binding energy is the separate parts' energy less the pair's, so it's positive where they attract. At a fixed charge the parts share it in the cheapest way that their counted states allow, which may leave a hole (h⁺) or an electron (e⁻) to the crystal. At a given Fermi level each has its own stable charge, and electrons come and go at that level. A neutral defect is the lowest of its neutral state and its charged ones with their carriers given to the crystal, at the band's edge or self-trapped. Each charge has the lowest sites, shape and spin that were found for it, so a level may join states on unlike sites. Levels are thermodynamic. Stable charges, structures and unlabelled values are HSE06's. A level at or just beyond an edge is of a localised state, and may lie inside the real gap, above all where HSE06's is too narrow. Another functional's values are for the same charges, from its own valence band, and may lie outside its own gap. They're left out where no such state was obtained in it, or its lowest isn't counted. A state isn't counted if a carrier has over 30% of its weight spread on the far half of the atoms, so shallow, hydrogen-like levels are missing, and such a donor or acceptor shows as charged across the gap. Nor is one in which the host breaks down at an extreme charge, by joining its anions with more holes than the parts bring or by further atoms leaving their sites, though most that have a milder charge's shape do count, as do most pairs with v_O at +2. Such states weren't searched in full. A state's energy is its cell's less the perfect cell's, with its electrons exchanged at the valence band's top and no reservoir for its atoms. Its nearest atoms are in Å from its middle. An atom's moment is the spin in its share of the cell, which can be a neighbour's dangling bond's. A small v is a vacancy.", "notes_with_values_in_HSE06_unless_they_name_another_method": [], "band_gap_eV": {"HSE06": 1.14, "r2SCAN": 0.77}, "binding_energies": {"at_fixed_charge": [{"reaction": "Al_Si(-1) + Cr_i(+1) + h⁺ → Al_Si–Cr_i(+1)", "binding_eV": {"HSE06": 0.9}}, {"reaction": "Al_Si(-1) + Cr_i(+1) → Al_Si–Cr_i(0)", "binding_eV": {"HSE06": 0.63, "r2SCAN": 0.61, "r2SCAN_in_the_large_cell": 0.62}}], "by_fermi_level_in_HSE06": [{"fermi_level": "the valence band's top", "reaction": "Al_Si(-1) + Cr_i(+1) → Al_Si–Cr_i(+1) + e⁻", "binding_eV": {"HSE06": 0.9}}, {"fermi_level": "mid-gap", "reaction": "Al_Si(-1) + Cr_i(+1) → Al_Si–Cr_i(0)", "binding_eV": {"HSE06": 0.63}}, {"fermi_level": "the conduction band's bottom", "reaction": "Al_Si(-1) + Cr_i(+1) → Al_Si–Cr_i(0)", "binding_eV": {"HSE06": 0.63}}], "between_neutral_defects_in_HSE06": {"binding_eV": {"HSE06": 1.77}, "with_their_carriers_in_the_crystal": ["Al_Si(-1)"]}}, "stable_charges_in_HSE06": [1, 0], "charge_transition_levels": [{"transition": "(+1/0)", "above_valence_band_eV": {"HSE06": 0.27, "r2SCAN": 0.13, "r2SCAN_in_the_large_cell": 0.14}, "below_conduction_band_in_HSE06_eV": 0.87}], "parts_alone": {"Al_Si": {"stable_charges_in_HSE06": [-1], "charge_transition_levels": []}, "Cr_i": {"stable_charges_in_HSE06": [1], "charge_transition_levels": []}}, "states": [{"method": "HSE06, with r²SCAN's change to the finer mesh in its energy", "charge": 2, "stable_for_fermi_levels_eV": null, "net_spin_μB": 3, "structure": "One Cr lies between the sites, with 1 Al at 2.45 Å and 9 Si at 2.55 to 2.86 Å. One Al lies on a 4-fold site of Si, with 4 Si at 2.35 to 2.56 Å and 1 Cr at 2.45 Å. Those two atoms are 2.45 Å apart. Its largest moments, in μB, are 3.53 on Cr and -0.12 on Al.", "energy_eV": {"HSE06": -3276.66}, "of_which_Kumagai_Oba_correction_eV": 0.499}, {"method": "HSE06, with r²SCAN's change to the finer mesh in its energy", "charge": 1, "stable_for_fermi_levels_eV": [0.0, 0.27], "net_spin_μB": 4, "structure": "One Al lies on a 4-fold site of Si, with 4 Si at 2.36 to 2.55 Å and 1 Cr at 2.48 Å. One Cr lies between the sites, with 1 Al at 2.48 Å and 9 Si at 2.53 to 2.83 Å. Those two atoms are 2.48 Å apart. Its largest moments, in μB, are 3.67 on Cr.", "energy_eV": {"HSE06": -3276.872}, "of_which_Kumagai_Oba_correction_eV": 0.157, "nearest_atoms": ["Al 0.70 0.70 0.75", "Cr -0.70 -0.70 -0.75", "Si 2.08 2.08 2.05", "Si -0.81 -0.81 1.99", "Si -2.21 0.64 -2.27", "Si 0.64 -2.21 -2.27", "Si 1.95 -0.82 -0.87", "Si -2.20 -2.21 0.64", "Si -0.82 1.95 -0.87", "Si -3.50 -0.78 -0.79", "Si -0.78 -3.51 -0.79", "Si -0.77 -0.77 -3.58"], "next_state_found": {"method": "HSE06, with r²SCAN's change to the finer mesh in its energy", "higher_by_eV": {"HSE06": 0.25}, "net_spin_μB": 4, "structure": "One Al lies on a 4-fold site of Si, with 4 Si at 2.41 to 2.52 Å and 1 Cr at 2.77 Å. One Cr lies between the sites, with 9 Si at 2.44 to 2.81 Å and 1 Al at 2.77 Å. Those two atoms are 2.77 Å apart. Its largest moments, in μB, are 3.64 on Cr."}}, {"method": "HSE06, with r²SCAN's change to the finer mesh in its energy", "charge": 0, "stable_for_fermi_levels_eV": [0.27, 1.14], "net_spin_μB": 5, "structure": "One Al lies on a 4-fold site of Si, with 4 Si at 2.36 to 2.49 Å and 1 Cr at 2.51 Å. One Cr lies between the sites, with 9 Si at 2.50 to 2.77 Å and 1 Al at 2.51 Å. Those two atoms are 2.51 Å apart. Its largest moments, in μB, are 3.97 on Cr.", "energy_eV": {"HSE06": -3276.599}, "of_which_Kumagai_Oba_correction_eV": 0, "nearest_atoms": ["Al 0.73 -0.73 -0.73", "Cr -0.73 0.73 0.73", "Si 2.09 -2.09 -2.09", "Si 2.00 0.78 0.79", "Si -0.79 0.78 -2.00", "Si -0.79 -2.00 0.79", "Si -2.19 2.19 -0.68", "Si 0.68 2.19 2.19", "Si -2.19 -0.68 2.19", "Si -0.76 3.49 0.76", "Si -3.50 0.75 0.76", "Si -0.76 0.75 3.50"], "next_state_found": {"method": "HSE06, with r²SCAN's change to the finer mesh in its energy", "higher_by_eV": {"HSE06": 0.08}, "net_spin_μB": 5, "structure": "One Al lies on a 4-fold site of Si, with 4 Si at 2.41 to 2.49 Å and 1 Cr at 2.75 Å. One Cr lies between the sites, with 9 Si at 2.47 to 2.76 Å and 1 Al at 2.75 Å. Those two atoms are 2.75 Å apart. Its largest moments, in μB, are 3.94 on Cr, 0.10 on Si and 0.10 on Si."}}], "search": {"charges_tried": [-2, -1, 0, 1, 2, 3, 4], "r2SCAN_relaxations_in_the_small_cell": 389, "r2SCAN_relaxations_in_the_main_cell": 32, "HSE06_relaxations": 7}, "host_crystal": {"lattice": "relaxed in r²SCAN", "primitive_cell_Å": ["0.0000 2.7221 -2.7221", "-2.7221 -2.7221 0.0000", "0.0000 2.7221 2.7221"], "atoms_Å": ["Si -2.0415 0.6805 -2.0416", "Si -0.6805 2.0416 2.0416"], "static_permittivity_in_r2SCAN_xx_yy_zz": [11.7, 11.7, 11.7], "supercells": {"small": {"atoms": 64, "nearest_image_Å": 10.9}, "main": {"atoms": 216, "nearest_image_Å": 16.3, "matrix": [[-3, -6, -3], [-3, 0, 3], [-3, 0, -3]], "k_point": [0.23, -0.23, -0.25]}, "large": {"atoms": 512, "nearest_image_Å": 21.8}}}, "run_times": ["search of many r²SCAN relaxations, four at a time, in the small cell, 11 runs (64 to 65 atoms): 233 to 2,124 s each on 16 vCPUs (AMD EPYC).", "r²SCAN relaxation, in the main cell, 33 runs: 70 to 1,047 s each on 8 vCPUs (AMD EPYC, Intel Xeon).", "HSE06 band edges, in the primitive cell (2 atoms): 7 s on 32 vCPUs (AMD EPYC).", "r²SCAN band edges, in the primitive cell, 2 runs (2 atoms): 6 to 14 s each on 32 vCPUs (AMD EPYC).", "HSE06 relaxation, in the main cell, 8 runs: 7 to 290 s each on one H100.", "r²SCAN single point, in the main cell on 2×2×2 k-points, 15 runs: 87 to 577 s each on 16 vCPUs (AMD EPYC, Intel Xeon).", "r²SCAN single point, in the main cell, 5 runs: 150 to 212 s each on 8 vCPUs (AMD EPYC).", "r²SCAN relaxation, in the large cell: 113 s on 32 vCPUs (AMD EPYC).", "r²SCAN relaxation, in the large cell, 2 runs: 15 to 17 s each on one H100."]}